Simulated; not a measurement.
{"property": "capture of carriers at a defect's level", "host": "wurtzite GaN", "formula": "GaN", "space_group": "P6_3mc", "defect": "S on a site of N next to a vacancy of N", "symbol": "S_N–v_N", "level": "(+2/+1)", "series": ["Capture at the levels of S_N–v_N in wurtzite GaN", "Capture at the (+2/+1) level of S_N in wurtzite GaN, alone and with a neighbouring defect", "Capture at the (+2/+1) level of v_N in wurtzite GaN, alone and with a neighbouring defect"], "method": "Every value is calculated by DFT, and not measured, in our plane-wave PAW DFT code. Each is under its method's name: the screened hybrid HSE06; DD-r²SCAN, which is r²SCAN with a share of 1/ε∞ = 0.184 of unscreened exact exchange; the middle-range hybrid HISS; or plain r²SCAN, whose gap is too narrow. The cell has 156 sites, on r²SCAN's lattice, with one mean-value k-point and smooth cutoffs centred on 480 eV (HSE06 and HISS) and 510 eV (DD-r²SCAN and r²SCAN). Each charge's start came from a search of many sites, shapes and spins in r²SCAN and HSE06, on an earlier build. HSE06 relaxed those starts. To find two states that a downhill path joins, one charge's structure is then given the other charge and relaxed. Each method relaxed both states at those spins, and followed each along the line through the minima, with closed shells kept unpolarised. Lower electronic states were searched for at both minima's structures, and not at the other points. The points take a looser SCF tolerance than the default, which moved a test's energy by under 0.2 meV. Where the carrier leaves its orbital on the defect, the difference of the two curves is extended as a straight line. Levels have Kumagai and Oba's correction (Phys. Rev. B 89, 195205), and count from that method's own band edges. The ions beyond the cell are added, as a second vibration that a point charge displaces, to the relaxation energies, Huang–Rhys factors, light, barriers and cross-sections. Cross-sections follow Alkauskas, Yan and Van de Walle (Phys. Rev. B 90, 075202), on each method's anharmonic curves. All take HSE06's electron–phonon coupling with the bands within 26 meV of the edge, uncorrected for the cell's charge, and a point charge's Sommerfeld factor at HSE06's harmonic mean mass. That analysis is by our own code. There is no spin–orbit coupling, dispersion term, vibrational entropy or narrowing of the gap by vibrations.", "lab_check": {"result": "This kind missed most of the marks that were set before it was compared with measurements. Only its levels passed. The figures are HSE06's, mostly for Si, Ge and GaN, and no gate oxide or silicon nitride was checked.", "levels": "Passed in HSE06 and DD-r²SCAN, and missed in the other two. 55 of 57 were found, and missed by 0.13 eV on average (10% of the gap), and by up to 0.67. DD-r²SCAN's missed by 0.13, HISS's by 0.18 and r²SCAN's by 0.28. Differences within a host missed by 0.14 eV, which is 90% of their mean size, though those over 0.2 eV had the right sign in 93% of pairs. The only three in oxides (Ga₂O₃ and ZnO) were all about 0.4 eV too shallow (34 to 71% of their depth). HSE06's gaps of GaN and AlN are 8% too narrow, and the other hybrids' 5 to 16% too wide. Oxides' gaps may be further off.", "relaxation_energies": "Missed. 20 were too large by 0.17 eV on average (53% of the measured mean), as an offset and not a factor, and the other hybrids' were larger still. In GaN about 0.07 eV of that comes from how the measured ones are defined. Changes within a host were good to 28%, and those over 0.1 eV had the right sign in 96% of pairs. Ten phonon energies were 37% too low, largely as they leave out the ions beyond the cell.", "light": "Missed. All 16 energies were too low, by 0.45 eV on average (17%; DD-r²SCAN's missed by 12% and HISS's by 11%) and by up to 1.3 in ZnO, though changes over 0.2 eV within a host all had the right sign. Ten widths in GaN were within 11% on average, but their order was unreliable.", "cross_sections": "Missed badly. 30 of 44 got a value. The 16 that release under three times their relaxation energy were off by a median factor of 10, and by up to 10⁵. The other 14 were off by a median factor of about 6,000, and by up to 10¹⁰ or more, nearly all too low, as were all 7 at attractive centres.", "barriers": "Missed. The cross-sections' own had a value for only 11, which missed by 0.02 eV on average, or as much as their size. Of the 16 classical barriers on the curves, 8 were under 0.1 eV, and the rest were 0.12 to 2.3 eV. So a high barrier or a small cross-section here doesn't show that the real capture is slow."}, "known_error": "A random sample, of 69 levels of 25 defects, was repeated in HSE06 in a cell about twice as large, at one k-point. In gaps over 2 eV the levels moved by 0.3% of the gap on average, the relaxation energies by 1.5% of their mean and the barriers by 5% of theirs. In narrower gaps those were 1.3%, 7% and 27%, the last mostly in a few cases. Cross-sections typically moved under twofold, but at worst by over 10⁵ (in Ge). By the later, fuller set of those repeats, about one in nine distances between the minima, and one in seven Huang–Rhys factors, moved by 10% or more. Searching 26 crossings in all coordinates changed their barriers by about 20% of their mean, and lowered 5 by over 0.1 eV. In a small cell, VASP's HSE06 repeated 172 sums of the two relaxation energies to 0.3% of their mean in the wider gaps, and to 0.5% in the narrower. In one more it ended in another electronic state, and was 55% higher. A barrier that rests on an extended curve is rough. Searching 61 defects again, with three times the random moves, found a lower state at 7 of their 183 stable charges (4%).", "definitions": "Q is the mass-weighted distance along the straight line from the higher charge's minimum (x = 0) to the lower's (x = 1). A charge's relaxation energy is its energy at the other's structure above its own minimum. Its phonon energy is from the cell's curvature along Q about that minimum, and its Huang–Rhys factor counts the phonons in its relaxation. A barrier on the curves is the least classical energy at which the two states meet, with the carrier at its band's edge. Tunnelling or a crossing off the line can make a real activation energy far lower, and a repulsive centre's field adds to it. Marcus's is (released − λ)²/4λ, for the mean relaxation energy λ, where the two are within twofold. A capture is inverted if it releases more than the final charge's relaxation energy. Light's energies are vertical ones, between the level and that band's edge. They're given where they lie in the gap and both charges keep the carrier on the defect, and don't show that it glows. A width is at half height, for a Gaussian. It takes one vibration along the line for all those in the cell, and so is narrower than they would give wherever soft and stiff ones both take part. A cross-section is for direct capture by many phonons alone, into one final structure, and is the coefficient over √(3kT/m), with the density-of-states mass. It leaves out capture through excited or hydrogen-like states, other vibrations, Auger capture and light, so a real one can be far larger. The carrier is taken to be in its band, though many oxides trap holes by themselves. A host's atom between the sites, with an empty site beside it, has sometimes just swung aside by about 1 Å, with its bonds whole. A small v is a vacancy.", "notes_with_values_in_HSE06_unless_they_name_another_method": ["Some of these results are doubtful; see the notes after them."], "band_gap_eV": {"HSE06": 3.21, "DD-r²SCAN": 3.69, "HISS": 4.06, "r²SCAN": 2.36}, "level_above_valence_band_eV": {"HSE06": 2.39, "DD-r²SCAN": 2.58, "HISS": 2.88, "r²SCAN": 1.74}, "distance_between_the_minima_u½Å": {"HSE06": 3.14, "DD-r²SCAN": 3.22, "HISS": 3.24, "r²SCAN": 3.09}, "longest_move_of_an_atom_Å": {"HSE06": 0.22, "DD-r²SCAN": 0.23, "HISS": 0.23, "r²SCAN": 0.21}, "part_of_each_relaxation_energy_from_ions_beyond_the_cell_eV": 0.14, "states": [{"charge": 2, "net_spin_μB": 0, "structure_in_HSE06": "One S lies on a 4-fold site of N, with 4 Ga at 2.25 to 2.28 Å. A 4-fold site of N is empty, 3.09 Å from the S.", "relaxation_energy_eV": {"HSE06": 0.76, "DD-r²SCAN": 0.79, "HISS": 0.85, "r²SCAN": 0.71}, "phonon_energy_meV": {"HSE06": 23, "DD-r²SCAN": 23, "HISS": 24, "r²SCAN": 22}, "Huang_Rhys_factor": {"HSE06": 29.0, "DD-r²SCAN": 30.0, "HISS": 32.0, "r²SCAN": 27.0}}, {"charge": 1, "net_spin_μB": 1, "structure_in_HSE06": "One S lies on a 4-fold site of N, with 4 Ga at 2.26 to 2.34 Å. A 4-fold site of N is empty, 3.03 Å from the S. Of the host's other atoms, these have drawn together: Ga–Ga from 3.18 to 2.62 Å.", "relaxation_energy_eV": {"HSE06": 0.71, "DD-r²SCAN": 0.75, "HISS": 0.81, "r²SCAN": 0.65}, "phonon_energy_meV": {"HSE06": 23, "DD-r²SCAN": 23, "HISS": 24, "r²SCAN": 23}, "Huang_Rhys_factor": {"HSE06": 26.0, "DD-r²SCAN": 28.0, "HISS": 29.0, "r²SCAN": 24.0}}], "electron_capture": {"reaction": "S_N–v_N(+2) + e⁻ → S_N–v_N(+1)", "centre": "attractive", "energy_released_eV": {"HSE06": 0.82, "DD-r²SCAN": 1.11, "HISS": 1.18, "r²SCAN": 0.63}, "barrier_rests_on_an_extended_curve_in": "HSE06, DD-r²SCAN and HISS", "barrier_on_the_curves_eV": {"HSE06": 0.01, "DD-r²SCAN": 0.05, "HISS": 0.05, "r²SCAN": 0.0}, "Marcus's_barrier_eV": {"HSE06": 0.0, "DD-r²SCAN": 0.04, "HISS": 0.04, "r²SCAN": 0.0}, "emitted_light_eV": {"HSE06": 0.11, "DD-r²SCAN": 0.36, "HISS": 0.37}, "absorbed_light_that_frees_the_carrier_eV": {"HSE06": 1.59, "DD-r²SCAN": 1.9, "HISS": 2.03, "r²SCAN": 1.33}, "direct_multiphonon_cross_section_at_300_K_cm²": {"HSE06": 6.6e-14, "DD-r²SCAN": 2.1e-14, "HISS": 2.1e-14, "r²SCAN": 7.5e-14}, "its_range_among_the_hybrids_in_decades": 0.5, "in_HSE06": {"coupling_eV_per_u½Å": 0.019, "coupling_taken_at": "S_N–v_N(+1)", "Sommerfeld_factor_at_300_K": 15.0, "coefficient_at_300_K_cm³_per_s": 1.7e-06, "cross_section_cm²": {"150 K": 1.4e-13, "450 K": 4.1e-14}, "its_activation_energy_near_300_K_eV": -0.03}}, "hole_capture": {"reaction": "S_N–v_N(+1) + h⁺ → S_N–v_N(+2)", "centre": "repulsive", "energy_released_eV": {"HSE06": 2.39, "DD-r²SCAN": 2.58, "HISS": 2.88, "r²SCAN": 1.74}, "Marcus's_barrier_eV": {"HSE06": 0.92, "DD-r²SCAN": 1.06, "HISS": 1.26, "r²SCAN": 0.42}, "emitted_light_eV": {"HSE06": 1.63, "DD-r²SCAN": 1.79, "HISS": 2.03, "r²SCAN": 1.03}, "its_width_at_0_K_eV": {"HSE06": 0.39, "DD-r²SCAN": 0.39, "HISS": 0.41, "r²SCAN": 0.37}, "absorbed_light_that_frees_the_carrier_eV": {"HSE06": 3.11, "DD-r²SCAN": 3.33, "HISS": 3.69}, "doubts_on_the_cross_section": "In HSE06 the capture releases over three times its relaxation energy, where one vibration gives far too little, and other routes usually take over.", "direct_multiphonon_cross_section_at_300_K_cm²": {"HSE06": "under 1e-24", "DD-r²SCAN": "under 1e-24", "HISS": "under 1e-24", "r²SCAN": 2.4e-21}, "in_HSE06": {"coupling_eV_per_u½Å": 0.013, "coupling_taken_at": "S_N–v_N(+2)", "Sommerfeld_factor_at_300_K": 0.0056}}, "agreement_between_methods": {"the_level_lies": {"in the gap's upper half": "HSE06, DD-r²SCAN, HISS and r²SCAN"}, "the_lower_barrier_on_the_curves_is": {"the electron's": "HSE06, DD-r²SCAN, HISS and r²SCAN"}, "the_electron's_capture_is": {"inverted": "HSE06, DD-r²SCAN and HISS", "not inverted": "r²SCAN"}, "the_hole's_capture_is": {"inverted": "HSE06, DD-r²SCAN, HISS and r²SCAN"}, "range_of_λ_among_the_hybrids_as_percent_of_its_mean": 12}, "atoms_in_HSE06": {"orbital_that_takes_the_carrier": "By Löwdin's projections at x = 0.5 and one k-point, which can make like atoms differ, it has 17% on Ga3 (mostly p), 15% on Ga4 (mostly p), 14% on Ga1 (mostly p) and 9% on Ga2 (mostly p), and 7% on the half of the atoms that is furthest from the defect.", "bonds_and_near_distances_that_change_most_Å_from_+2_to_+1": ["Ga4–Ga3 3.488 → 3.086", "Ga2–Ga1 2.787 → 2.622", "Ga4–Ga2 3.392 → 3.271", "Ga4–Ga1 3.250 → 3.161", "Ga3–N4 1.906 → 1.976", "S1–Ga1 2.279 → 2.338", "Ga4–N3 1.895 → 1.951", "Ga4–N2 1.890 → 1.946", "Ga8–N1 2.000 → 1.951"], "shortest_distances_between_a_vacancy's_neighbours_Å": ["Ga–Ga 2.79 → 2.62 (3.18 in the perfect crystal)", "Ga–Ga 3.20 → 3.14 (3.18 in the perfect crystal)", "Ga–Ga 3.25 → 3.16 (3.18 in the perfect crystal)", "Ga–Ga 3.49 → 3.09 (3.18 in the perfect crystal)", "Ga–Ga 3.34 → 3.25 (3.18 in the perfect crystal)", "Ga–Ga 3.39 → 3.27 (3.18 in the perfect crystal)"], "columns": "atom | place at x = 0, in Å from the defect's middle | move to x = 1, in Å | moments at x = 0 and 1, in μB | Bader charges likewise", "nearest_atoms": ["S1 | -1.55 -0.01 -0.01 | 0.06 -0.03 0.03 | 0.00 0.00 | -1.05 -1.06", "Ga1 | 0.38 -1.00 0.71 | 0.09 -0.09 0.06 | 0.00 0.14 | 0.96 0.99", "Ga2 | 3.16 -0.95 0.68 | -0.07 -0.04 0.03 | 0.00 0.10 | 1.36 1.31", "Ga3 | 1.54 1.98 0.72 | -0.01 -0.11 -0.15 | 0.00 0.15 | 1.49 1.29", "Ga4 | 1.54 -0.01 -2.15 | -0.01 0.10 0.19 | 0.00 0.15 | 1.52 1.30", "Ga5 | -1.65 2.11 0.75 | 0.01 -0.01 -0.01 | 0.00 0.00 | 1.63 1.63", "Ga6 | -1.65 0.02 -2.28 | 0.02 0.00 0.03 | 0.00 0.00 | 1.65 1.64", "Ga7 | -3.44 -1.04 0.74 | 0.03 0.01 -0.01 | 0.00 0.00 | 1.63 1.63", "N1 | 1.54 1.84 -2.57 | 0.00 0.07 -0.06 | 0.00 0.06 | -1.67 -1.67", "N2 | 3.14 -0.92 -2.58 | -0.04 0.03 0.02 | 0.00 0.01 | -1.67 -1.67", "N3 | -0.03 -0.94 -2.65 | 0.03 0.03 0.02 | 0.00 0.01 | -1.67 -1.66", "N4 | 1.55 1.85 2.62 | 0.00 -0.03 -0.07 | 0.00 0.00 | -1.66 -1.66", "Ga8 | 1.54 1.86 -4.57 | 0.00 0.01 -0.01 | 0.00 0.01 | 1.69 1.69"]}, "curves_in_HSE06": {"columns": "x | Q in u½Å | the cell's energy in eV above its own minimum, of S_N–v_N(+2) | of S_N–v_N(+1). Brackets mark a point that the curve leaves out, as one charge's electrons are changing their state there or before it, and a dash one that wasn't obtained.", "points": ["-2.12 | -6.64 | 2.594 | –", "-1.54 | -4.83 | 1.394 | –", "-1.00 | -3.13 | 0.595 | –", "-0.48 | -1.49 | 0.137 | (1.024)", "0.00 | 0.00 | 0.000 | 0.571", "0.25 | 0.78 | 0.038 | 0.338", "0.50 | 1.57 | 0.153 | 0.155", "0.75 | 2.35 | 0.347 | 0.040", "1.00 | 3.14 | 0.621 | 0.000", "1.47 | 4.62 | 1.358 | 0.151", "1.94 | 6.08 | 2.362 | 0.615", "2.39 | 7.51 | 3.638 | 1.420", "2.85 | 8.94 | 5.227 | 2.635"]}, "host_crystal": {"primitive_cell_Å": ["3.1839 0.0000 0.0000", "-1.5920 2.7574 0.0000", "0.0000 0.0000 5.1846"], "supercell_matrix": [[3, -1, 1], [-2, -3, 2], [1, -2, -2]], "nearest_image_Å": 12.6, "means_over_directions_in_r²SCAN": {"optical_permittivity": 5.43, "static_permittivity": 9.95, "mean_longitudinal_optical_phonon_meV": 91}, "masses_of_one_band_and_valley_in_HSE06": {"electron": {"density_of_states": 0.2, "harmonic_mean": 0.2}, "hole": {"density_of_states": 1.4, "harmonic_mean": 0.51}}}, "notes_on_the_results": {"notes_with_values_in_HSE06_unless_they_name_another_method": ["In the search for starts this pair at +2 lay above its separated parts at every Fermi level, so there it isn't bound, and would last only while they can't move."]}, "run_times": ["HSE06 relaxation and search for lower electronic states in our DFT code, 3 runs (155 atoms): 20 to 29 s each on one H100.", "HSE06 in our DFT code: both charges' relaxations, the points of both curves, and the searches for lower electronic states (155 atoms): 160 s on one H100.", "HSE06 relaxation of the perfect supercell, and band edges in the primitive cell, in our DFT code (156 atoms): 19 s on one H200.", "HSE06 electron–phonon couplings with the band edges in our DFT code (155 atoms): 126 s on one H100.", "DD-r²SCAN in our DFT code: both charges' relaxations, the points of both curves, and the searches for lower electronic states (155 atoms): 194 s on one H100.", "DD-r²SCAN relaxation of the perfect supercell, and band edges in the primitive cell, in our DFT code (156 atoms): 17 s on one H200.", "HISS in our DFT code: both charges' relaxations, the points of both curves, and the searches for lower electronic states (155 atoms): 216 s on one H100.", "HISS relaxation of the perfect supercell, and band edges in the primitive cell, in our DFT code (156 atoms): 28 s on one H200.", "r²SCAN in our DFT code: both charges' relaxations, the points of both curves, and the searches for lower electronic states (155 atoms): 663 s on 32 vCPUs (AMD EPYC 9755).", "r²SCAN relaxation of the perfect supercell, and band edges in the primitive cell, in our DFT code (156 atoms): 12 s on one H200."]}